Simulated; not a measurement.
{"formula": "Th2Re2Si2C", "space_group": "C2/m", "property": "relaxed structure and formation energy", "method": {"name": "r²SCAN", "program": "our DFT code", "known_error": "On alloys and other crystals with few anions or none in our tests, it missed measured formation enthalpies by 0.05 eV per atom and volumes by 1.5% on average."}, "notes": ["A learned potential took the relaxation's first steps, and DFT finished it. No distortion of lower symmetry was looked for, except any that an order of spins or orbitals brings, so the crystal may be unstable against one.", "The values with spin–orbit coupling rest on a further run, with no atom moved. All the others leave it out. In our tests on ThN and ThTe, the coupling raised the formation energy by 0.01 eV per atom in our DFT code, but by 0.06 and 0.03 in VASP.", "The hull is built from a list of measured and predicted phases of these elements, in the same method. Most of those were relaxed by a learned potential and then loosely by DFT, which in a few left the potential's cell as it was.", "In our tests the cohesive energies of 22 transition metals missed by 0.4 eV per atom on average, and a compound carries its elements' errors in proportion.", "In our tests the cohesive energies of Th to Cm missed by up to 1 eV per atom.", "The states at the Fermi level are averaged over about 0.1 eV.", "Our list of phases has no other structure of this formula, so none was compared.", "Thorium has no stable isotope, so this crystal is radioactive."], "values": {"formation_energy_eV_per_atom": -0.658, "energy_above_hull_meV_per_atom": 0, "cohesive_energy_eV_per_atom": 6.93, "band_gap_eV": 0.0, "states_at_fermi_level_per_eV_per_atom": 0.27, "unenhanced_sommerfeld_coefficient_mJ_per_K2_per_mol_of_atoms": 0.64, "density_g_per_cm3": 11.57, "volume_Å3_per_atom": 18.54, "magnetic_order": "none", "formation_energy_with_spin_orbit_eV_per_atom": -0.654, "band_gap_with_spin_orbit_eV": 0.0, "states_at_fermi_level_with_spin_orbit_per_eV_per_atom": 0.24, "dimensions_of_bonding": 3, "is_polar": false, "nearest_neighbours_Å": {"Re–C": 1.94, "Re–Si": 2.44, "Th–C": 2.74}, "neighbours": {"Th": "2 C at 2.74 Å (101° apart), 5 Si (1 at 3.17, 2 at 3.19 and 2 at 3.24 Å), 6 Re at 3.25 to 3.42 Å and 4 Th (1 at 3.47, 1 at 3.88 and 2 at 3.91 Å) [1 more Si at 3.72 Å]", "Re": "1 C at 1.94 Å, 3 Si (2 at 2.44 and 1 at 2.46 Å), 2 Re at 3.08 Å and 6 Th at 3.25 to 3.42 Å", "Si": "3 Re (2 at 2.44 and 1 at 2.46 Å), 1 Si at 2.90 Å and 5 Th (1 at 3.17, 2 at 3.19 and 2 at 3.24 Å) [1 more Th at 3.72 Å]", "C": "2 Re at 1.94 Å (180° apart) and 4 Th at 2.74 Å [CRe₂Th₄ octahedron, angles 79 to 101°]"}, "lowest_mixture_of_other_formulas": [{"formula": "ThRe2SiC", "space_group": "Cmcm", "share_of_atoms": 0.609, "formation_energy_eV_per_atom": -0.525, "structure_is_from": "Alexandria"}, {"formula": "Th20Si16C3", "space_group": "P6/mmm", "share_of_atoms": 0.274, "formation_energy_eV_per_atom": -0.687, "structure_is_by_analogy": true}, {"formula": "ThRe2Si2", "space_group": "Imma", "share_of_atoms": 0.07, "formation_energy_eV_per_atom": -0.608, "structure_is_from": "OQMD"}, {"formula": "Th2Re3Si5", "space_group": "P4/mnc", "share_of_atoms": 0.047, "formation_energy_eV_per_atom": -0.631, "structure_is_by_analogy": true}], "energy_above_that_mixture_meV_per_atom": -78}, "structure": {"cell": {"a": 11.156, "b": 4.236, "c": 7.019, "beta": 128.49}, "sites": [["Th", "4i", 0.4381, 0, 0.1736], ["Re", "4i", 0.2064, 0, 0.3075], ["Si", "4i", 0.1608, 0, 0.6076], ["C", "2a", 0, 0, 0]], "relaxed_in": "r²SCAN", "before_relaxation": {"source": "a calculated one from the Open Quantum Materials Database", "space_group": "C2/m", "cell": {"a": 11.153, "b": 4.231, "c": 7.026, "beta": 128.6}, "sites": [["Th", "4i", 0.4355, 0, 0.1675], ["Re", "4i", 0.2083, 0, 0.3121], ["Si", "4i", 0.1541, 0, 0.6044], ["C", "2a", 0, 0, 0]]}}, "notes_on_the_results": {"notes": ["The formation energy is relative to fcc Th, hcp Re, diamond Si and graphite.", "The relaxed crystal is itself among the listed phases, one built by analogy with a form of Ce₂Re₂Si₂C.", "No lower state came from starting with parallel spins.", "It has no gap, as the valence and conduction bands overlap, by at least 0.42 eV.", "With spin–orbit coupling it has no gap, as the valence and conduction bands overlap by at least 0.37 eV. Without it there is none, as they overlap by at least 0.42 eV. The two overlaps come from different k-points, so a change in them needn't all be the coupling's."]}, "run_times": {"relaxation_and_ground_state": ["Our DFT code, r²SCAN single point, 5 runs (7 atoms): from 10 s (288 k-points, light settings) to 59 s (288 k-points, spin-polarised, light settings) on 4 vCPUs (Intel Xeon), summing to 2.7 min.", "Our DFT code, r²SCAN relaxation (7 atoms, 288 k-points, 8 steps): 43 s on 16 vCPUs (AMD EPYC).", "Our DFT code, r²SCAN single point with band energies, 2 runs (7 atoms, 360 k-points): 21 s (bands at 482 k-points) and 41 s (bands at 1,516 k-points) on 16 vCPUs (AMD EPYC).", "Our DFT code, r²SCAN single point with band energies, 2 runs (7 atoms, 360 k-points): 18 s (bands at 37 k-points) and 20 s (bands at 30 k-points) on 4 vCPUs (Intel Xeon).", "Our DFT code, r²SCAN single point with density of states (7 atoms, 144 k-points, 1,152-point k-mesh for the density of states): 7 s on 16 vCPUs (Intel Xeon).", "Our DFT code, r²SCAN+SOC single point with density of states (7 atoms, 144 k-points, 1,152-point k-mesh for the density of states): 60 s on 16 vCPUs (Intel Xeon).", "Our DFT code, r²SCAN+SOC single point with band energies (7 atoms, 144 k-points, bands at 13 k-points): 24 s on 16 vCPUs (AMD EPYC).", "Together these used 65 vCPU-minutes."]}}